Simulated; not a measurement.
{"material": "amorphous Mg₀.₆B₀.₄O₁.₂ on Si", "family": "amorphous insulators on silicon, germanium and other cubic channels", "design": {"channel": "Si", "host": "Mg", "guest": "B", "share": 0.4, "nitrogen": 0}, "what": "one periodic stack of amorphous Mg₀.₆B₀.₄O₁.₂ and Si(001), with two interfaces", "formula": "Mg39B26O94Si88", "method": "A stack is periodic, with two abrupt interfaces on Si(001), and has no native oxide, interlayer, hydrogen or fixed charge. The insulator has just enough extra anions to take the electrons of the faces' cut bonds. The insulator was melted and quenched between the faces by the learned potential PET-MAD, with every mass set to 25 u, under restraints that keep the channel whole, its back bonds free of anions, the anions apart and the film unpolarised. Then r²SCAN relaxed it for up to about eight steps at one k-point, with the channel's inner planes held, and lined up the two sides by the potentials at their atoms. The insulator's edges are medians over 6 cells of the glass alone, which PET-MAD quenched and r²SCAN relaxed. They are from PBE0 with 1/ε∞ of exact exchange, in one snapshot of PET-MAD's zero-point and 300 K vibrations. The channel's edges are HSE06's at r²SCAN's lattice, with the valence edge raised as spin–orbit coupling raises r²SCAN's. The code is our DFT code, but for the channel's lattice and spin–orbit shift and the glass's ε∞, which are VASP's.", "check_against_measurements": {"summary": "This method failed its check, against internal photoemission from one group on 12 channels and photoemission from seven groups on silicon. Between channels, a change in the insulator's conduction edge over the channel's valence edge was 0.68 eV off (root mean square), where 0.5 was allowed and predicting no change gives 0.70. A change of insulator was 0.69 eV off for electrons, against 0.64, and 0.87 for holes, against 0.92. Without silica, both were about twice as far off as predicting no change. Against internal photoemission, the conduction edges of insulators other than silica lay 0.5 eV too low on silicon, on average, and 0.5 eV too high on germanium. Barriers for holes were 0.7 eV too high on average, and Al₂O₃'s and HfO₂'s on silicon 0.9 to 2.3 eV too high. Nine of the alloy channels weren't compared, SiGe among them. The channel's gap, which the barrier for electrons subtracts, is unchecked, as are the density, the permittivity and the bonds.", "properties": {}}, "caveats": ["The potential feels no long-range field, and it sets where the ions near the interface end up, and so the interface's dipole. Melting eight pairs again in r²SCAN moved their mean barriers by up to 0.7 eV, and the standard errors leave that out.", "A stack has a gap if r²SCAN gives it over 0.3 eV at its one k-point. The others are averaged in, and the mean is unsound if they are the majority.", "By our own rule, a cell is partly crystallised if its cations' strongest Bragg peak is over half a perfect crystal's. Glassy ones have 0.15 to 0.4 of it, and some lie between.", "The hybrid's gaps of these glasses can miss those of real films by about 2 eV either way. Silica's is 9.9 eV against a measured 8.9 (Afanas'ev and Stesmans, 2000)."], "against_photoemission": "This very pair wasn't compared. In the check's MgO on Si, the insulator's conduction edge over the channel's valence edge is 0.80 eV below one group's measured value, and the barrier for holes is 0.31 eV above what follows from that group's gap of the insulator. This design may miss by another amount.", "this_stack": {"electron_barrier_ev": 1.342, "hole_barrier_ev": 5.043, "r2scan_gap_at_one_k_point_ev": 1.243}, "mean_of_all_stacks": {"electron_barrier_ev": 1.931, "hole_barrier_ev": 4.452, "percent_with_a_gap": 100.0}, "partly_crystallised": false, "strongest_bragg_peak_of_the_cations": 0.143, "mean_atom_of_the_channel_faces": {"bonds_to_insulator_anions": 2.062, "bonds_to_insulator_cations": 0.125, "bonds_along_the_face": 0.0, "share_with_under_four_bonds": 0.0}, "largest_force_left_ev_angstrom": 0.08, "quench_ps": 14.7, "structure_from_learned_potential": {"lattice_angstrom": [[10.88, 0.0, 0.0], [0.0, 10.88, 0.0], [0.0, 0.0, 31.898]], "sites_fractional": [["Si", 0.9814, 0.9875, 0.4272], ["Si", 0.2791, 0.2884, 0.4269], ["Si", 0.0089, 0.5242, 0.4261], ["Si", 0.2282, 0.7336, 0.4219], ["Si", 0.5204, 0.0234, 0.4262], ["Si", 0.7257, 0.2341, 0.4322], ["Si", 0.4836, 0.5048, 0.4269], ["Si", 0.7776, 0.7741, 0.4293], ["Si", 0.1207, 0.3766, 0.3858], ["Si", 0.3754, 0.1319, 0.3856], ["Si", 0.1226, 0.8828, 0.3835], ["Si", 0.3764, 0.633, 0.3808], ["Si", 0.6288, 0.3837, 0.388], ["Si", 0.8694, 0.1303, 0.3866], ["Si", 0.6312, 0.8793, 0.3861], ["Si", 0.8733, 0.6334, 0.3827], ["Si", 0.9989, 0.2496, 0.3429], ["Si", 0.2527, 0.0048, 0.3422], ["Si", 0.0023, 0.7532, 0.3403], ["Si", 0.2483, 0.5007, 0.3411], ["Si", 0.5042, 0.2559, 0.3427], ["Si", 0.7524, 0.0025, 0.3417], ["Si", 0.5059, 0.7568, 0.3414], ["Si", 0.7508, 0.5015, 0.3421], ["Si", 0.125, 0.125, 0.2984], ["Si", 0.375, 0.375, 0.2984], ["Si", 0.125, 0.625, 0.2984], ["Si", 0.375, 0.875, 0.2984], ["Si", 0.625, 0.125, 0.2984], ["Si", 0.875, 0.375, 0.2984], ["Si", 0.625, 0.625, 0.2984], ["Si", 0.875, 0.875, 0.2984], ["Si", 0.0, 0.0, 0.2558], ["Si", 0.25, 0.25, 0.2558], ["Si", 0.0, 0.5, 0.2558], ["Si", 0.25, 0.75, 0.2558], ["Si", 0.5, 0.0, 0.2558], ["Si", 0.75, 0.25, 0.2558], ["Si", 0.5, 0.5, 0.2558], ["Si", 0.75, 0.75, 0.2558], ["Si", 0.125, 0.375, 0.2132], ["Si", 0.375, 0.125, 0.2132], ["Si", 0.125, 0.875, 0.2132], ["Si", 0.375, 0.625, 0.2132], ["Si", 0.625, 0.375, 0.2132], ["Si", 0.875, 0.125, 0.2132], ["Si", 0.625, 0.875, 0.2132], ["Si", 0.875, 0.625, 0.2132], ["Si", 0.0, 0.25, 0.1705], ["Si", 0.25, 0.0, 0.1705], ["Si", 0.0, 0.75, 0.1705], ["Si", 0.25, 0.5, 0.1705], ["Si", 0.5, 0.25, 0.1705], ["Si", 0.75, 0.0, 0.1705], ["Si", 0.5, 0.75, 0.1705], ["Si", 0.75, 0.5, 0.1705], ["Si", 0.125, 0.125, 0.1279], ["Si", 0.375, 0.375, 0.1279], ["Si", 0.125, 0.625, 0.1279], ["Si", 0.375, 0.875, 0.1279], ["Si", 0.625, 0.125, 0.1279], ["Si", 0.875, 0.375, 0.1279], ["Si", 0.625, 0.625, 0.1279], ["Si", 0.875, 0.875, 0.1279], ["Si", 0.0022, 0.0006, 0.0843], ["Si", 0.2485, 0.2524, 0.0827], ["Si", 0.0034, 0.4969, 0.0853], ["Si", 0.2519, 0.7511, 0.0836], ["Si", 0.5031, 0.9969, 0.0861], ["Si", 0.7488, 0.252, 0.085], ["Si", 0.4974, 0.4981, 0.0839], ["Si", 0.759, 0.743, 0.0852], ["Si", 0.1276, 0.384, 0.038], ["Si", 0.3784, 0.1214, 0.0439], ["Si", 0.1253, 0.877, 0.0406], ["Si", 0.3772, 0.6243, 0.0395], ["Si", 0.6226, 0.3738, 0.041], ["Si", 0.8819, 0.1334, 0.0429], ["Si", 0.6359, 0.8741, 0.0451], ["Si", 0.8731, 0.6075, 0.0414], ["Si", 0.9693, 0.2877, 0.9986], ["Si", 0.2731, 0.9868, 1.0], ["Si", 0.0107, 0.7278, 0.0028], ["Si", 0.2309, 0.5317, 0.9919], ["Si", 0.5188, 0.2251, 0.0007], ["Si", 0.7401, 0.0211, 0.0038], ["Si", 0.5425, 0.721, 0.0051], ["Si", 0.7415, 0.4852, 0.9927], ["O", 0.2045, 0.3412, 0.7719], ["O", 0.0059, 0.7376, 0.8798], ["O", 0.3809, 0.0507, 0.8745], ["Mg", 0.2901, 0.6244, 0.5891], ["O", 0.1245, 0.6237, 0.4308], ["B", 0.7103, 0.0154, 0.5594], ["O", 0.0742, 0.9882, 0.9292], ["O", 0.835, 0.6316, 0.5656], ["O", 0.7847, 0.7246, 0.8965], ["B", 0.7377, 0.1505, 0.8638], ["Mg", 0.5118, 0.8474, 0.5794], ["O", 0.6815, 0.0391, 0.8701], ["O", 0.4833, 0.2528, 0.9517], ["B", 0.7582, 0.0352, 0.7022], ["O", 0.814, 0.019, 0.5348], ["B", 0.3221, 0.3564, 0.6169], ["O", 0.2053, 0.6633, 0.7966], ["O", 0.3846, 0.3921, 0.4306], ["O", 0.7833, 0.0289, 0.6606], ["Mg", 0.7256, 0.0526, 0.7852], ["O", 0.7806, 0.2793, 0.476], ["O", 0.6316, 0.1251, 0.9925], ["O", 0.3598, 0.3072, 0.5804], ["Mg", 0.5067, 0.6831, 0.6618], ["O", 0.0672, 0.306, 0.7124], ["O", 0.9817, 0.3104, 0.8853], ["O", 0.5995, 0.3857, 0.8122], ["O", 0.028, 0.2366, 0.955], ["Mg", 0.2657, 0.3748, 0.5281], ["B", 0.1502, 0.3721, 0.7356], ["Mg", 0.0727, 0.8446, 0.7709], ["Mg", 0.6948, 0.201, 0.6576], ["O", 0.8839, 0.8793, 0.4448], ["Mg", 0.143, 0.3728, 0.6617], ["O", 0.3594, 0.872, 0.9852], ["Mg", 0.9782, 0.0543, 0.8256], ["B", 0.1544, 0.0748, 0.9304], ["O", 0.6945, 0.4681, 0.9409], ["O", 0.2612, 0.5006, 0.943], ["O", 0.341, 0.6665, 0.6896], ["O", 0.527, 0.5025, 0.6653], ["O", 0.672, 0.3587, 0.6927], ["Mg", 0.5045, 0.192, 0.5945], ["O", 0.6474, 0.1265, 0.5628], ["O", 0.0674, 0.2019, 0.8064], ["Mg", 0.7752, 0.8724, 0.6296], ["Mg", 0.6572, 0.3595, 0.7533], ["O", 0.8603, 0.3788, 0.9818], ["O", 0.5191, 0.7609, 0.9553], ["O", 0.2552, 0.758, 0.4712], ["O", 0.7393, 0.8637, 0.799], ["Mg", 0.9538, 0.9237, 0.5151], ["Mg", 0.6462, 0.6445, 0.9272], ["O", 0.6864, 0.5789, 0.7949], ["Mg", 0.347, 0.503, 0.8861], ["B", 0.4823, 0.1336, 0.7611], ["O", 0.2547, 0.0792, 0.9577], ["Mg", 0.3893, 0.6728, 0.5007], ["B", 0.6876, 0.4733, 0.8203], ["Mg", 0.2153, 0.6461, 0.7332], ["O", 0.0374, 0.5201, 0.8066], ["O", 0.4643, 0.9523, 0.4671], ["O", 0.5097, 0.1021, 0.6531], ["B", 0.4312, 0.8553, 0.9482], ["O", 0.258, 0.5629, 0.5312], ["O", 0.1196, 0.6352, 0.9811], ["O", 0.7394, 0.7036, 0.4706], ["O", 0.3219, 0.3001, 0.6571], ["B", 0.8556, 0.8516, 0.7819], ["O", 0.677, 0.9107, 0.5807], ["B", 0.1371, 0.5687, 0.824], ["B", 0.3144, 0.7266, 0.8102], ["O", 0.1809, 0.8214, 0.7219], ["Mg", 0.6365, 0.0871, 0.9284], ["Mg", 0.3557, 0.4917, 0.6797], ["O", 0.1735, 0.7946, 0.6059], ["O", 0.2919, 0.1836, 0.8103], ["O", 0.3429, 0.8389, 0.7947], ["Mg", 0.1197, 0.6391, 0.4972], ["Mg", 0.3712, 0.878, 0.7319], ["Mg", 0.5743, 0.3603, 0.9093], ["Mg", 0.2486, 0.803, 0.6634], ["O", 0.9758, 0.5201, 0.4763], ["O", 0.4994, 0.5676, 0.4715], ["O", 0.9131, 0.7423, 0.7742], ["B", 0.0511, 0.2495, 0.9123], ["O", 0.6197, 0.1274, 0.4421], ["Mg", 0.838, 0.4081, 0.9056], ["Mg", 0.364, 0.0165, 0.8154], ["Mg", 0.6096, 0.739, 0.7894], ["O", 0.7725, 0.1401, 0.7255], ["O", 0.3748, 0.9308, 0.6688], ["Mg", 0.7256, 0.8655, 0.862], ["B", 0.8993, 0.675, 0.8981], ["O", 0.9358, 0.7821, 0.9651], ["B", 0.4095, 0.9612, 0.9012], ["B", 0.4942, 0.68, 0.8596], ["B", 0.1846, 0.2356, 0.7978], ["O", 0.2983, 0.0183, 0.5125], ["O", 0.3607, 0.8466, 0.9085], ["O", 0.5119, 0.5914, 0.8891], ["O", 0.1865, 0.5468, 0.8619], ["B", 0.9261, 0.2797, 0.6179], ["O", 0.9315, 0.5637, 0.913], ["O", 0.6538, 0.7958, 0.6681], ["O", 0.4936, 0.976, 0.9339], ["O", 0.1159, 0.2594, 0.5412], ["O", 0.5671, 0.7747, 0.8494], ["O", 0.0904, 0.8911, 0.831], ["O", 0.2631, 0.4705, 0.6215], ["B", 0.068, 0.8515, 0.5901], ["O", 0.7889, 0.4557, 0.8454], ["O", 0.9068, 0.9277, 0.8673], ["O", 0.4971, 0.2494, 0.7441], ["O", 0.3905, 0.6537, 0.8338], ["O", 0.7737, 0.9921, 0.9553], ["O", 0.5432, 0.7904, 0.7326], ["O", 0.918, 0.9602, 0.7741], ["Mg", 0.8366, 0.6012, 0.5046], ["O", 0.4181, 0.3402, 0.8769], ["B", 0.4321, 0.006, 0.6411], ["B", 0.0058, 0.8515, 0.859], ["O", 0.0541, 0.3094, 0.6136], ["B", 0.3887, 0.9391, 0.501], ["O", 0.1573, 0.1793, 0.9019], ["O", 0.65, 0.6219, 0.9924], ["O", 0.5389, 0.1012, 0.7976], ["B", 0.6305, 0.8421, 0.7072], ["O", 0.1981, 0.4739, 0.7133], ["Mg", 0.8713, 0.5631, 0.7877], ["Mg", 0.455, 0.2805, 0.8207], ["O", 0.842, 0.3862, 0.7643], ["O", 0.4102, 0.841, 0.5288], ["O", 0.4322, 0.7145, 0.6068], ["O", 0.8639, 0.2736, 0.6519], ["O", 0.987, 0.74, 0.527], ["O", 0.8157, 0.1643, 0.8294], ["O", 0.2466, 0.2675, 0.4759], ["Mg", 0.9166, 0.9199, 0.9311], ["Mg", 0.8862, 0.2877, 0.7167], ["O", 0.9068, 0.2544, 0.5739], ["O", 0.0832, 0.9496, 0.5647], ["O", 0.9478, 0.8015, 0.5982], ["B", 0.92, 0.7167, 0.564], ["B", 0.5993, 0.4, 0.6603], ["Mg", 0.9249, 0.3284, 0.8209], ["Mg", 0.1082, 0.5944, 0.9154], ["Mg", 0.2688, 0.9317, 0.5662], ["B", 0.0367, 0.2733, 0.571], ["O", 0.6923, 0.9441, 0.7231], ["O", 0.0359, 0.0334, 0.4727], ["O", 0.7104, 0.2399, 0.894], ["O", 0.3985, 0.0564, 0.7422], ["Mg", 0.4053, 0.1826, 0.6952], ["O", 0.4103, 0.9999, 0.5983], ["Mg", 0.1647, 0.1272, 0.4992], ["Mg", 0.3465, 0.205, 0.9099], ["Mg", 0.7837, 0.1984, 0.5282], ["O", 0.5951, 0.3244, 0.6255]]}, "structure_after_r2scan": {"lattice_angstrom": [[10.88, 0.0, 0.0], [0.0, 10.88, 0.0], [0.0, 0.0, 31.898]], "sites_fractional": [["Si", 0.976, 0.9807, 0.4267], ["Si", 0.2791, 0.2841, 0.4255], ["Si", 0.0083, 0.5163, 0.423], ["Si", 0.2235, 0.7293, 0.4211], ["Si", 0.5194, 0.0202, 0.4266], ["Si", 0.7215, 0.2318, 0.4317], ["Si", 0.4815, 0.5001, 0.4268], ["Si", 0.7757, 0.7646, 0.4288], ["Si", 0.1216, 0.3712, 0.3843], ["Si", 0.3762, 0.1286, 0.3855], ["Si", 0.1206, 0.8809, 0.3834], ["Si", 0.3749, 0.6302, 0.3812], ["Si", 0.6255, 0.381, 0.388], ["Si", 0.8663, 0.1272, 0.3873], ["Si", 0.6293, 0.875, 0.3871], ["Si", 0.8718, 0.6289, 0.3817], ["Si", 0.9965, 0.2458, 0.3424], ["Si", 0.2518, 0.0032, 0.3419], ["Si", 0.0007, 0.7511, 0.3399], ["Si", 0.2477, 0.4992, 0.3407], ["Si", 0.5031, 0.254, 0.3423], ["Si", 0.7497, 0.9994, 0.3419], ["Si", 0.504, 0.7547, 0.3415], ["Si", 0.7481, 0.4985, 0.3416], ["Si", 0.125, 0.125, 0.2984], ["Si", 0.375, 0.375, 0.2984], ["Si", 0.125, 0.625, 0.2984], ["Si", 0.375, 0.875, 0.2984], ["Si", 0.625, 0.125, 0.2984], ["Si", 0.875, 0.375, 0.2984], ["Si", 0.625, 0.625, 0.2984], ["Si", 0.875, 0.875, 0.2984], ["Si", 0.0, 0.0, 0.2558], ["Si", 0.25, 0.25, 0.2558], ["Si", 0.0, 0.5, 0.2558], ["Si", 0.25, 0.75, 0.2558], ["Si", 0.5, 0.0, 0.2558], ["Si", 0.75, 0.25, 0.2558], ["Si", 0.5, 0.5, 0.2558], ["Si", 0.75, 0.75, 0.2558], ["Si", 0.125, 0.375, 0.2132], ["Si", 0.375, 0.125, 0.2132], ["Si", 0.125, 0.875, 0.2132], ["Si", 0.375, 0.625, 0.2132], ["Si", 0.625, 0.375, 0.2132], ["Si", 0.875, 0.125, 0.2132], ["Si", 0.625, 0.875, 0.2132], ["Si", 0.875, 0.625, 0.2132], ["Si", 0.0, 0.25, 0.1705], ["Si", 0.25, 0.0, 0.1705], ["Si", 0.0, 0.75, 0.1705], ["Si", 0.25, 0.5, 0.1705], ["Si", 0.5, 0.25, 0.1705], ["Si", 0.75, 0.0, 0.1705], ["Si", 0.5, 0.75, 0.1705], ["Si", 0.75, 0.5, 0.1705], ["Si", 0.125, 0.125, 0.1279], ["Si", 0.375, 0.375, 0.1279], ["Si", 0.125, 0.625, 0.1279], ["Si", 0.375, 0.875, 0.1279], ["Si", 0.625, 0.125, 0.1279], ["Si", 0.875, 0.375, 0.1279], ["Si", 0.625, 0.625, 0.1279], ["Si", 0.875, 0.875, 0.1279], ["Si", 0.0017, 0.0004, 0.0846], ["Si", 0.2474, 0.252, 0.0832], ["Si", 0.002, 0.4976, 0.0851], ["Si", 0.2506, 0.7518, 0.0832], ["Si", 0.5022, 0.9968, 0.0864], ["Si", 0.7486, 0.2516, 0.0855], ["Si", 0.4958, 0.4993, 0.0842], ["Si", 0.7577, 0.7435, 0.0854], ["Si", 0.1253, 0.3811, 0.038], ["Si", 0.3748, 0.119, 0.0443], ["Si", 0.1201, 0.8748, 0.0399], ["Si", 0.375, 0.6241, 0.0389], ["Si", 0.6195, 0.3725, 0.0423], ["Si", 0.8804, 0.1323, 0.0431], ["Si", 0.6333, 0.8735, 0.0451], ["Si", 0.8692, 0.6066, 0.0415], ["Si", 0.9655, 0.2863, 0.999], ["Si", 0.2698, 0.9841, 0.0004], ["Si", 0.0062, 0.7238, 0.0023], ["Si", 0.2272, 0.5281, 0.9926], ["Si", 0.5157, 0.2236, 0.0027], ["Si", 0.737, 0.0216, 0.0048], ["Si", 0.5411, 0.7205, 0.005], ["Si", 0.738, 0.4815, 0.9939], ["O", 0.1912, 0.3188, 0.7661], ["O", 0.9994, 0.7258, 0.8798], ["O", 0.3808, 0.0519, 0.8736], ["Mg", 0.2814, 0.6047, 0.5865], ["O", 0.121, 0.6181, 0.4299], ["B", 0.7022, 0.9922, 0.5582], ["O", 0.0705, 0.9834, 0.9282], ["O", 0.8369, 0.599, 0.5592], ["O", 0.7771, 0.7135, 0.8959], ["B", 0.7279, 0.1394, 0.8627], ["Mg", 0.503, 0.825, 0.5773], ["O", 0.6741, 0.0278, 0.8704], ["O", 0.475, 0.2545, 0.9542], ["B", 0.7523, 0.0076, 0.6994], ["O", 0.8033, 0.9961, 0.5326], ["B", 0.3106, 0.3334, 0.6142], ["O", 0.1972, 0.6479, 0.796], ["O", 0.38, 0.3906, 0.4342], ["O", 0.777, 0.9977, 0.6581], ["Mg", 0.7201, 0.0384, 0.7824], ["O", 0.772, 0.28, 0.4765], ["O", 0.6296, 0.1259, 0.9923], ["O", 0.3516, 0.2862, 0.5779], ["Mg", 0.499, 0.654, 0.6593], ["O", 0.046, 0.2915, 0.7078], ["O", 0.97, 0.2986, 0.8837], ["O", 0.5881, 0.3687, 0.8105], ["O", 0.0198, 0.236, 0.9543], ["Mg", 0.2614, 0.3611, 0.5247], ["B", 0.1314, 0.3532, 0.7311], ["Mg", 0.0674, 0.8248, 0.7709], ["Mg", 0.6859, 0.1688, 0.6546], ["O", 0.8813, 0.8705, 0.445], ["Mg", 0.1278, 0.3559, 0.6573], ["O", 0.3526, 0.8691, 0.9837], ["Mg", 0.971, 0.0401, 0.8251], ["B", 0.1492, 0.0714, 0.9302], ["O", 0.6883, 0.4605, 0.9417], ["O", 0.2555, 0.4943, 0.9433], ["O", 0.3329, 0.642, 0.6876], ["O", 0.5176, 0.4736, 0.6675], ["O", 0.6801, 0.3424, 0.6907], ["Mg", 0.4933, 0.1686, 0.5926], ["O", 0.6402, 0.1039, 0.5629], ["O", 0.0596, 0.1859, 0.8051], ["Mg", 0.7692, 0.8414, 0.627], ["Mg", 0.645, 0.3488, 0.7511], ["O", 0.8566, 0.3781, 0.9827], ["O", 0.518, 0.7621, 0.9549], ["O", 0.2495, 0.7511, 0.4709], ["O", 0.7339, 0.8499, 0.7987], ["Mg", 0.9445, 0.9037, 0.5116], ["Mg", 0.6393, 0.6367, 0.9277], ["O", 0.674, 0.5599, 0.7908], ["Mg", 0.3379, 0.4947, 0.8861], ["B", 0.4744, 0.1214, 0.7584], ["O", 0.2482, 0.0781, 0.9581], ["Mg", 0.3833, 0.6609, 0.4984], ["B", 0.6762, 0.4572, 0.8179], ["Mg", 0.2078, 0.6249, 0.7321], ["O", 0.03, 0.5036, 0.8045], ["O", 0.4616, 0.9488, 0.4677], ["O", 0.5005, 0.0766, 0.6518], ["B", 0.4284, 0.855, 0.9476], ["O", 0.2526, 0.5475, 0.5286], ["O", 0.1155, 0.6305, 0.9813], ["O", 0.741, 0.6915, 0.4703], ["O", 0.3041, 0.274, 0.6539], ["B", 0.8492, 0.8363, 0.7808], ["O", 0.6685, 0.8872, 0.5794], ["B", 0.1275, 0.5526, 0.8233], ["B", 0.3023, 0.7152, 0.8109], ["O", 0.1742, 0.7998, 0.7214], ["Mg", 0.6357, 0.0817, 0.9291], ["Mg", 0.3431, 0.4672, 0.6773], ["O", 0.1636, 0.7646, 0.6046], ["O", 0.2843, 0.1728, 0.8085], ["O", 0.3313, 0.8265, 0.7945], ["Mg", 0.1142, 0.6241, 0.4946], ["Mg", 0.3622, 0.8621, 0.7312], ["Mg", 0.5655, 0.3549, 0.9115], ["Mg", 0.2398, 0.7793, 0.6622], ["O", 0.9739, 0.5029, 0.4731], ["O", 0.5034, 0.5614, 0.4718], ["O", 0.9044, 0.7257, 0.7728], ["B", 0.0421, 0.2436, 0.9116], ["O", 0.6179, 0.1236, 0.4444], ["Mg", 0.8288, 0.3996, 0.9045], ["Mg", 0.3551, 0.0048, 0.8149], ["Mg", 0.6055, 0.7244, 0.7883], ["O", 0.7629, 0.1157, 0.7214], ["O", 0.3618, 0.9102, 0.6682], ["Mg", 0.7192, 0.8545, 0.8617], ["B", 0.8922, 0.6651, 0.8986], ["O", 0.9326, 0.7728, 0.963], ["B", 0.4087, 0.9622, 0.9005], ["B", 0.4848, 0.6715, 0.8602], ["B", 0.1757, 0.2199, 0.7948], ["O", 0.2899, 0.0053, 0.5124], ["O", 0.3616, 0.8467, 0.9069], ["O", 0.5042, 0.584, 0.8899], ["O", 0.174, 0.5312, 0.8616], ["B", 0.9109, 0.2607, 0.6118], ["O", 0.9236, 0.5531, 0.9131], ["O", 0.6454, 0.7671, 0.667], ["O", 0.4881, 0.9785, 0.9345], ["O", 0.1096, 0.2488, 0.5387], ["O", 0.5604, 0.7615, 0.8475], ["O", 0.0842, 0.8771, 0.8308], ["O", 0.2554, 0.4497, 0.619], ["B", 0.0577, 0.8232, 0.589], ["O", 0.7778, 0.445, 0.8432], ["O", 0.9018, 0.917, 0.8677], ["O", 0.4938, 0.2314, 0.7381], ["O", 0.3747, 0.6472, 0.8373], ["O", 0.7718, 0.9895, 0.9564], ["O", 0.534, 0.7714, 0.7321], ["O", 0.9129, 0.9441, 0.7734], ["Mg", 0.8199, 0.5611, 0.4987], ["O", 0.4109, 0.3324, 0.8783], ["B", 0.4212, 0.9822, 0.64], ["B", 0.0002, 0.8396, 0.8594], ["O", 0.0339, 0.3077, 0.6084], ["B", 0.3824, 0.9291, 0.5001], ["O", 0.1508, 0.1761, 0.902], ["O", 0.6475, 0.6198, 0.9917], ["O", 0.5315, 0.092, 0.7955], ["B", 0.623, 0.8165, 0.7057], ["O", 0.1814, 0.4561, 0.7095], ["Mg", 0.8617, 0.5455, 0.7868], ["Mg", 0.4506, 0.2581, 0.825], ["O", 0.831, 0.3678, 0.7629], ["O", 0.4032, 0.828, 0.5271], ["O", 0.4274, 0.6889, 0.6045], ["O", 0.8505, 0.2426, 0.6455], ["O", 0.9893, 0.7248, 0.5255], ["O", 0.8059, 0.1502, 0.828], ["O", 0.2427, 0.2549, 0.4738], ["Mg", 0.9131, 0.9166, 0.9319], ["Mg", 0.8625, 0.2769, 0.7113], ["O", 0.8966, 0.2343, 0.568], ["O", 0.0728, 0.9267, 0.5664], ["O", 0.9378, 0.7699, 0.5962], ["B", 0.9166, 0.6896, 0.5593], ["B", 0.5943, 0.3744, 0.6607], ["Mg", 0.9159, 0.3117, 0.8188], ["Mg", 0.1005, 0.5835, 0.9161], ["Mg", 0.2572, 0.9105, 0.5637], ["B", 0.0244, 0.2644, 0.5661], ["O", 0.6894, 0.9165, 0.7214], ["O", 0.028, 0.0238, 0.473], ["O", 0.6994, 0.2313, 0.8922], ["O", 0.3886, 0.0414, 0.7415], ["Mg", 0.3932, 0.1608, 0.6923], ["O", 0.3983, 0.9756, 0.5975], ["Mg", 0.1599, 0.1164, 0.4965], ["Mg", 0.3392, 0.2024, 0.9137], ["Mg", 0.7703, 0.1747, 0.524], ["O", 0.5815, 0.2959, 0.6272]]}, "definitions": "The barrier for holes is the channel's valence edge less the insulator's, and that for electrons is the insulator's conduction edge less the channel's. By our own rule, the glass's valence edge passes over one filled level for every 20 anions, which in oxides usually puts it 0.2 to 0.7 eV under the highest, and with nitrogen can put it further. Its conduction edge passes over up to as many empty levels that are spread over fewer than ten atoms.", "run_times": ["r²SCAN and HSE06 on the channel's crystal in our DFT code (8 atoms): 26 s on 16 vCPUs (Intel Xeon).", "melt, quench and vibrations of the glass with PET-MAD, 6 runs (132 atoms): 3,853 to 4,611 s each on 4 vCPUs (AMD EPYC).", "r²SCAN relaxation of the glass in our DFT code, 6 runs (132 atoms): 146 to 517 s each on 16 vCPUs (AMD EPYC, Intel Xeon).", "levels of the glass in our DFT code, once with HSE06 and twice with dielectric-dependent PBE0, 6 runs (132 atoms): 343 to 592 s each on 16 vCPUs (Intel Xeon).", "melt and quench of the insulator on the channel with PET-MAD, 10 runs (247 atoms): 493 to 1,513 s each on 16 vCPUs (AMD EPYC, Intel Xeon).", "r²SCAN relaxation of the stack in our DFT code, 10 runs (247 atoms): 98 to 249 s each on 16 vCPUs (AMD EPYC, Intel Xeon)."]}